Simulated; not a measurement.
{"formula": "Mg3MnTe4", "space_group": "Pmn2_1", "property": "electronic permittivity and Born charges", "method": {"name": "HSE06 perturbation theory, with the ions held, on the structure from r²SCAN+rVV10, in its magnetic order and averaged over that order's domains", "program": "dft", "known_error": "In our tests of HSE06 on 15 magnetic insulators, beside four in which it gave no value or didn't finish, the electronic permittivity was typically 6% from the measured one, and no crystal's mean error was much over 10%, except in two compounds of Eu, whose values were 20 and 51% too high."}, "notes": ["The indices and the reflectance, at normal incidence, hold well below the gap and above the vibrations, and the polarisability is by Clausius and Mossotti's relation. A single permittivity is a mean over directions, and the single index and the reflectance follow from the mean electronic permittivity. The principal indices are listed lowest first, and the birefringence is their spread.", "Tensors have x along a and y in the plane of a and b, and a Born tensor is that of the atom at its site's listed position, with a row for each direction of the field. An element's sites are numbered in the structure's order.", "The structure's stability wasn't tested in HSE06.", "The values leave out spin–orbit coupling.", "The remaining notes are on the crystal's structure and ground state.", "Without a U, the gap in r²SCAN+rVV10 of a compound with moments on an open d shell can be several times too narrow.", "With spin–orbit coupling a gap in r²SCAN+rVV10 is usually too narrow, so it needn't be nearer the real one than the gap without.", "r²SCAN+rVV10 can choose the wrong magnetic order, or give one to a crystal that really has none."], "caution": "Some of these results are doubtful; see the notes after them.", "values": {"electronic_permittivity": 5.2, "refractive_index": 2.28, "principal_refractive_indices": [2.27, 2.274, 2.3], "birefringence": 0.03, "reflectance_below_the_gap": 0.152, "electronic_polarisability_Å3_per_formula_unit": 36.7, "electronic_permittivity_tensor": [[5.15, 0, 0], [0, 5.17, 0], [0, 0, 5.29]], "born_charges_e": [{"site": "Mg1", "mean": 1.94, "tensor": [[1.98, 0, 0], [0, 1.83, 0.02], [0, -0.08, 2.0]]}, {"site": "Mg2", "mean": 1.95, "tensor": [[1.87, -0.02, -0.04], [0.06, 1.97, 0.01], [0.05, -0.04, 2.01]]}, {"site": "Mn", "mean": 1.81, "tensor": [[1.8, 0, 0], [0, 1.76, 0], [0, 0.01, 1.87]]}, {"site": "Te1", "mean": -1.91, "tensor": [[-1.81, 0, 0], [0, -1.97, -0.06], [0, -0.03, -1.94]]}, {"site": "Te2", "mean": -1.9, "tensor": [[-1.82, 0, 0], [0, -1.79, 0], [0, -0.01, -2.09]]}, {"site": "Te3", "mean": -1.92, "tensor": [[-1.95, 0.08, -0.05], [0.03, -1.88, 0.03], [-0.05, 0.01, -1.93]]}]}, "structure": {"cell": {"a": 9.067, "b": 7.847, "c": 7.399}, "sites": [["Mg", "2a", 0, 0.1649, 0], ["Mg", "4b", 0.2496, 0.3327, 0.4995], ["Mn", "2a", 0, 0.8326, 0.4994], ["Te", "2a", 0, 0.161, 0.6224], ["Te", "2a", 0, 0.8318, 0.1298], ["Te", "4b", 0.2468, 0.6688, 0.622]], "relaxed_in": "r²SCAN+rVV10", "starting_structure": "a calculated one from the Alexandria database"}, "ground_state": {"method": "r²SCAN+rVV10", "program": "dft", "energy_above_hull_meV_per_atom": 14, "magnetic_order": "antiferromagnetic"}, "notes_on_the_results": {"notes": ["Those differ slightly, which adds to the error of any difference between the runs, and can by itself fail a check.", "The field's k-mesh was a little too coarse. So HSE06's response is corrected by half of the change that PBEsol+U shows from that mesh to a converged one, since HSE06's electronic permittivity changed by about that share in our tests. Uncorrected, the mean electronic permittivity is 5.14.", "The remaining notes are on the crystal's structure and ground state.", "The ground state's band edges weren't searched for again with spin–orbit coupling, so its gap with that may be too wide."]}, "run_times": {"this_property": ["HSE06 single point (32 atoms, 9 k-points, spin-polarised): 3.0 min on 16 vCPUs (Intel Xeon).", "HSE06 DFPT permittivity and Born charges with their ground state (32 atoms, 9 k-points, spin-polarised): 4.4 h on 32 vCPUs (Intel Xeon).", "PBEsol+U single point, 2 runs (32 atoms, spin-polarised): 15 s (12 k-points) and 33 s (40 k-points) on 16 vCPUs (Intel Xeon).", "PBEsol+U single point with band energies, 2 runs (32 atoms, 40 k-points, spin-polarised): 42 s (bands at 5 k-points) and 2.1 min (bands at 56 k-points) on 16 vCPUs (Intel Xeon).", "PBEsol+U DFPT permittivity and Born charges with their ground state (32 atoms, 9 k-points, spin-polarised): 40 min on 16 vCPUs (Intel Xeon).", "PBEsol+U DFPT permittivity and Born charges with their ground state (32 atoms, 16 k-points, further k-points of its own for the field's response, spin-polarised): 3.5 min on 16 vCPUs (Intel Xeon).", "Together these used 155 vCPU-hours."]}}